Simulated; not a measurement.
{"formula": "Ca5(AsO4)3F", "space_group": "P-1", "property": "surface energy and band edges", "of": {"face": "(1 0 0)", "termination": "half a plane of Ca, with 2 O at 0.37 Å, O at 0.70 Å and Ca3As3O4F at 1.70 Å beneath it as cut"}, "method": {"name": "r²SCAN on a slab, with HSE06 for the band edges that are marked so", "program": "dft", "known_error": "In our tests on ten faces, ionisation energies were on average 0.4 eV off in HSE06 and 0.8 in r²SCAN, and up to 1.1 and 1.7 too low (MgO), and seven faces' affinities 0.3 and 0.4 eV off on average, and up to 0.9 and 1.2; the surface energy is untested."}, "notes": ["The cut leaves half of one plane on each side, and a face that ends in a whole plane can have very different values.", "The cut breaks 14.9 Ca–O (2.30 to 2.52 Å) bonds per nm², for the two new faces together.", "The slab is bare and stoichiometric. A learned potential (PET-OMat) chose its cut and starting positions, from which r²SCAN relaxed it, with its middle held. A reconstruction may have been missed.", "The remaining notes are on the crystal's structure and ground state.", "The gap in r²SCAN is typically 20 to 30% too narrow, by our tests."], "values": {"surface_energy_J_per_m2": 0.67, "ionisation_energy_eV": 6.48, "electron_affinity_eV": 1.42, "ionisation_energy_hse06_eV": 7.3, "electron_affinity_hse06_eV": 1.07, "gap_at_face_eV": 5.06, "tensile_surface_stress_averaged_over_directions_N_per_m": 0.7, "outer_atoms_move_out_from_slab_middle_A": {"Ca": -0.27}}, "structure": {"cell": {"a": 6.98, "b": 9.558, "c": 9.653, "alpha": 60.55, "beta": 88.09, "gamma": 89}, "sites": [["Ca", "2i", 0.0022, 0.311, 0.3455], ["Ca", "2i", 0.2328, 0.749, 0.2477], ["Ca", "2i", 0.2442, 0.0077, 0.7556], ["Ca", "2i", 0.2665, 0.228, 1.006], ["Ca", "2i", 0.4958, 0.3563, 0.3006], ["As", "2i", 0.2258, 0.6283, 0.9735], ["As", "2i", 0.2631, 0.3891, 0.6303], ["As", "2i", 0.2632, 0.9737, 0.3959], ["O", "2i", 0.0509, 0.7679, 0.8981], ["O", "2i", 0.0515, 0.903, 0.3746], ["O", "2i", 0.0981, 0.2774, 0.7727], ["O", "2i", 0.2188, 0.5186, 0.879], ["O", "2i", 0.2161, 0.5191, 0.1737], ["O", "2i", 0.2116, 0.5877, 0.5324], ["O", "2i", 0.2575, 0.1745, 0.3125], ["O", "2i", 0.2789, 0.3125, 0.5065], ["O", "2i", 0.2956, 0.8757, 0.595], ["O", "2i", 0.4271, 0.9248, 0.2954], ["O", "2i", 0.4364, 0.7278, 0.9141], ["O", "2i", 0.4625, 0.3695, 0.7343], ["F", "2i", 0.2556, 0.9821, 0.0063]], "relaxed_in": "r²SCAN", "starting_structure": "a measured one from the Crystallography Open Database", "slab": {"atoms": 126, "thickness_A": 20.9, "surface_cell": {"a": 9.56, "b": 9.65, "gamma": 60.6}}}, "ground_state": {"method": "r²SCAN", "program": "dft", "energy_above_hull_meV_per_atom": 0, "magnetic_order": "none"}, "notes_on_the_results": {"notes": ["Another cut of this face gives 0.68 J/m²."]}, "run_times": {"this_property": ["The learned potential PET-OMat, first guess at the structure, which DFT may not use (42 atoms): 17 s on 4 vCPUs (AMD EPYC).", "The learned potential PET-OMat, screening and relaxations of candidate slabs, 3 runs (at most 128 atoms): from 2.8 min (1 face) to 18 min (12 faces) on 16 vCPUs (AMD EPYC), summing to 25 min.", "r²SCAN relaxation in a fixed cell, 8 runs (cell with vacuum): from 38 s (84 atoms, 4 k-points, 5 steps) to 2.6 min (126 atoms, 12 k-points, 8 steps) on 16 vCPUs (AMD EPYC), summing to 10 min.", "r²SCAN single point, 19 runs: from 13 s (42 atoms, 3×3×3 k-mesh) to 9.6 min (126 atoms, 48 k-points, cell with vacuum) on 16 vCPUs (AMD EPYC), summing to 26 min.", "r²SCAN single point with band energies, 6 runs: from 9 s (42 atoms, 12 k-points, bands at 1 k-point) to 3.6 min (126 atoms, 15 k-points, bands at 17 k-points, cell with vacuum) on 16 vCPUs (AMD EPYC), summing to 12 min.", "HSE06 single point with band energies (42 atoms, 12 k-points, bands at 1 k-point): 35 s on 16 vCPUs (AMD EPYC).", "HSE06 single point, 4 runs (84 atoms, cell with vacuum): from 2.1 min (4 k-points) to 3.6 min (6 k-points) on 16 vCPUs (AMD EPYC), summing to 11 min.", "Together these used 23 vCPU-hours.", "These runs were for 5 cuts of its faces together."]}}